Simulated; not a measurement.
{"material": "amorphous SiO₂/largely crystalline HfO₂ with an oxide layer of 50% Be and 50% P, at 3.6×10¹⁴ cations/cm²", "family": "thinner and thicker dipole layers between amorphous silica and largely crystalline hafnia", "design": {"dopant": "P", "codopant": "Be", "share": 50, "cations": 4}, "added_cations_1e14_per_cm2": {"Be": 1.81, "P": 1.81}, "method": "Learned potentials made this structure. NEP89 quenched the two films, and PET-MAD relaxed them, and then, with every mass set to 25 u, melted the middle of the stack at 5000 K, held it at 3200 K for 4.5 ps, cooled it to 1400 K in 9 ps and then to 100 K, and relaxed it. r²SCAN at 500 eV (PAW, Γ point, dipole correction) then relaxed it for up to 12 steps, towards 0.12 eV/Å. Atoms tagged 0 stayed where the potentials put them, and those tagged 2 moved as one body. The undoped stacks' and crystalline oxides' values were calculated beforehand in the DFT code, with the same PAW files. A threshold shift is the vacuum step of a blank, which is the same stack with a layer of HfO₂, less this stack's. In trials with P alone, at eight cations a cell, no chain of bonds joined the silica to the hafnia in 3 of 16 cells. The shift of such a cell is that of two separate faces with the oxide between them, and not of a bonded gate stack. The blank's layer has as many cations as this one. What HSE06 adds to the blank is taken from a blank with eight. No cell was tested for whether bonds still join the silica to the hafnia.", "check_against_measurements": "At this dose the method failed its check. With La, Al and Y, mean shifts from the blank were 0.165 V off, where predicting no shift gives 0.166, though the three came out in the measured order. From the stack with no layer, which wasn't the check's zero, they were 0.05 V off. The measured values were interpolated or scaled from other doses, and the other elements and quantities are unchecked at this one. No measured shift was compared for Be. No measured shift was compared for P.", "limits": "There is no silicon channel, gate metal or fixed charge, and the layer was put at the interface by hand. The potentials have no explicit long-range electrostatics. PET-MAD's energies favour large dipoles more than r²SCAN's do, so it probably exaggerates differences between layers. The slab's free faces can set its gap. The melt's height is fixed by an assumed volume for each oxide, which the added thickness mostly repeats.", "note": "This is one small glass. Its step scatters from glass to glass by 0.6 to 1.2 V, depending on the layer, so only the mean of many is a prediction. A state's shares are as the DFT code divides it among the atoms, and another division would give other shares.", "zero_of_the_shifts": "The blank only adds HfO₂ to HfO₂, which should shift nothing, yet its vacuum step lies 0.21 ± 0.05 V from that of the stack with no layer, for an unknown cause. So the zero of these shifts is unsure by about that much, and those from the blank were mostly more negative than the measured ones. This layer's mean shift is negative from the blank and positive from the stack with no layer, so the calculation doesn't show which way it moves a threshold.", "threshold_shift_of_all_cells_V": {"mean": -0.17, "standard_error": 0.089, "cells": 127, "mean_from_the_stack_with_no_layer": 0.041}, "r2SCAN": {"vacuum_step_hafnia_less_silica_eV": -1.309, "slab_gap_eV": 4.475, "highest_filled_state_shares": {"O": 0.95, "Si": 0.0, "Hf": 0.03, "P": 0.0, "Be": 0.02}, "lowest_empty_state_shares": {"O": 0.39, "Si": 0.0, "Hf": 0.61, "P": 0.0, "Be": 0.0}, "threshold_shift_V": 0.501, "largest_force_left_eV_per_angstrom": 0.779, "dopants": {"Be": {"effective_coordination_number": 3.4, "oxygen_bond_angstrom": 1.576, "share_of_its_oxygens_on_Si": 0.0, "share_of_its_oxygens_on_Hf": 0.71}, "P": {"effective_coordination_number": 3.96, "oxygen_bond_angstrom": 1.538, "share_of_its_oxygens_on_Si": 0.0, "share_of_its_oxygens_on_Hf": 0.75}}, "Si_O_Si_bridges": 47, "oxygens_on_one_Si": 2, "O_O_bonds": 0}, "HSE06_on_that_structure": {"vacuum_step_hafnia_less_silica_eV": -1.403, "slab_gap_eV": 5.571}, "structure_from_the_learned_potentials": {"cell_angstrom": [10.5, 10.5, 28.0], "elements": "O Si Si O O Si Si O O Si O O Si O O O O O Si O O O O O O O O O Si O O Si O O O Si Si O O O Si O O O Si O O Si O O Si Si Si O Si O O O O Si O O Si Si Si O Si Si O O O O Hf Hf O Hf Hf O O O Hf Hf O O O O O O O O O O Hf O O O Hf Hf Hf O O O O O O Hf O Hf O O O O O O O O O Hf Hf Hf O O O Hf O O O Hf O O Hf Hf Hf O O Hf O O Hf O O Hf O Hf P O O O P O O Be O O Be", "tags": "10001011111010010011000010101010111011110000100001011100011010100010011012111211221212221212222112122111222112121122222121111112121121222211112211111111111", "positions_angstrom": [[10.213, 0.071, 10.084], [2.773, 7.508, 6.209], [5.548, 6.995, 7.013], [3.584, 1.217, 7.954], [2.65, 1.524, 10.498], [3.217, 6.475, 8.72], [10.43, 5.03, 10.726], [2.854, 2.416, 13.103], [4.311, 10.065, 10.154], [4.517, 9.702, 11.777], [8.301, 2.514, 9.314], [2.497, 7.604, 7.809], [2.374, 1.258, 12.099], [8.548, 8.969, 6.051], [0.393, 4.509, 6.788], [10.289, 8.962, 12.232], [6.854, 7.806, 7.525], [10.115, 5.268, 9.151], [3.909, 1.062, 9.56], [4.437, 8.182, 12.38], [9.142, 8.653, 8.622], [6.147, 5.694, 6.252], [2.276, 0.732, 5.822], [8.913, 0.657, 7.589], [1.454, 4.5, 11.04], [10.33, 0.14, 5.444], [0.79, 0.947, 12.303], [8.212, 4.478, 7.495], [10.128, 10.478, 11.724], [4.796, 1.503, 5.672], [9.268, 4.018, 11.258], [2.027, 4.667, 6.742], [2.92, 6.573, 10.282], [8.644, 0.288, 12.251], [5.147, 2.08, 9.879], [0.05, 9.358, 9.042], [5.364, 3.684, 9.691], [3.3, 10.474, 12.524], [5.986, 10.332, 12.141], [1.908, 7.678, 12.544], [6.69, 4.342, 6.952], [7.545, 0.778, 5.328], [4.416, 7.71, 6.057], [2.776, 3.269, 6.332], [7.254, 0.604, 11.498], [5.593, 3.934, 8.095], [2.401, 5.958, 5.774], [9.656, 5.201, 7.604], [9.346, 6.672, 6.993], [7.233, 2.218, 11.692], [8.824, 0.057, 6.056], [2.944, 5.171, 11.142], [0.666, 7.817, 11.536], [0.905, 8.323, 9.987], [1.202, 10.078, 6.149], [2.55, 5.073, 8.23], [4.798, 6.534, 8.374], [10.312, 6.444, 11.489], [4.057, 4.293, 10.389], [6.364, 1.635, 6.085], [6.699, 4.304, 10.392], [6.475, 1.238, 7.667], [7.933, 3.289, 10.706], [3.366, 1.736, 6.439], [7.773, 1.135, 8.651], [0.888, 9.844, 7.74], [3.333, 7.194, 13.143], [8.456, 7.984, 7.317], [6.737, 3.186, 5.84], [3.455, 5.632, 12.604], [7.364, 0.196, 9.91], [1.851, 8.677, 5.556], [4.623, 8.613, 18.604], [4.596, 2.242, 22.246], [1.228, 1.945, 17.005], [1.187, 3.322, 18.543], [1.147, 8.526, 18.41], [2.844, 1.094, 22.67], [7.681, 7.901, 16.317], [1.175, 9.968, 17.003], [2.842, 10.16, 21.143], [6.348, 10.158, 21.141], [5.541, 3.804, 13.97], [4.595, 3.495, 20.664], [2.953, 4.469, 15.338], [6.347, 8.786, 22.611], [9.846, 8.784, 22.622], [8.106, 8.747, 20.66], [3.372, 7.146, 14.77], [2.843, 6.346, 22.671], [6.232, 7.405, 18.495], [4.595, 0.771, 20.855], [9.843, 4.905, 21.147], [8.095, 6.023, 20.851], [6.346, 1.093, 22.669], [6.344, 9.948, 18.98], [8.023, 8.686, 18.401], [4.595, 7.493, 22.243], [2.917, 6.085, 16.437], [1.087, 8.747, 20.66], [8.098, 3.497, 20.662], [9.907, 9.903, 18.928], [3.096, 7.451, 18.177], [6.305, 2.272, 18.372], [1.094, 0.774, 20.854], [2.842, 4.906, 21.149], [4.594, 6.02, 20.856], [4.534, 3.609, 18.5], [9.747, 2.179, 18.63], [6.347, 3.535, 22.617], [6.886, 1.536, 15.406], [8.097, 0.774, 20.851], [1.115, 7.216, 16.8], [9.792, 4.693, 18.945], [1.094, 3.496, 20.667], [2.841, 8.786, 22.611], [6.345, 6.345, 22.67], [8.097, 2.241, 22.245], [6.345, 4.907, 21.146], [8.082, 3.511, 18.557], [4.596, 8.745, 20.66], [6.35, 4.683, 19.079], [2.839, 4.609, 19.077], [10.017, 0.738, 17.254], [8.074, 10.371, 17.2], [2.814, 9.905, 19.016], [2.999, 2.15, 18.793], [8.097, 7.493, 22.242], [1.202, 4.727, 17.128], [9.841, 3.533, 22.621], [2.844, 0.748, 17.404], [6.201, 0.727, 17.149], [1.092, 7.494, 22.244], [4.284, 2.024, 16.481], [9.842, 6.341, 22.672], [9.845, 10.155, 21.145], [9.845, 1.09, 22.672], [1.093, 6.022, 20.856], [3.964, 3.048, 14.621], [9.28, 6.15, 15.471], [8.115, 3.425, 14.22], [10.152, 5.939, 17.26], [2.845, 3.536, 22.622], [1.094, 2.24, 22.249], [8.199, 2.364, 15.291], [6.887, 5.914, 14.794], [9.734, 7.48, 18.493], [4.567, 9.986, 17.054], [7.816, 6.447, 15.856], [7.665, 5.632, 17.23], [4.749, 5.291, 17.29], [6.861, 4.42, 14.222], [8.293, 3.156, 16.635], [9.412, 1.431, 15.341], [6.144, 5.88, 17.99]]}, "structure_after_r2SCAN": {"cell_angstrom": [10.5, 10.5, 28.0], "elements": "O Si Si O O Si Si O O Si O O Si O O O O O Si O O O O O O O O O Si O O Si O O O Si Si O O O Si O O O Si O O Si O O Si Si Si O Si O O O O Si O O Si Si Si O Si Si O O O O Hf Hf O Hf Hf O O O Hf Hf O O O O O O O O O O Hf O O O Hf Hf Hf O O O O O O Hf O Hf O O O O O O O O O Hf Hf Hf O O O Hf O O O Hf O O Hf Hf Hf O O Hf O O Hf O O Hf O Hf P O O O P O O Be O O Be", "tags": "10001011111010010011000010101010111011110000100001011100011010100010011012111211221212221212222112122111222112121122222121111112121121222211112211111111111", "positions_angstrom": [[10.292, 0.096, 10.073], [2.773, 7.508, 6.209], [5.548, 6.995, 7.013], [3.584, 1.217, 7.954], [2.668, 1.601, 10.466], [3.217, 6.475, 8.72], [10.434, 5.002, 10.702], [2.905, 2.654, 12.975], [4.353, 10.142, 10.096], [4.582, 9.804, 11.699], [8.271, 2.526, 9.287], [2.497, 7.604, 7.809], [2.456, 1.383, 12.082], [8.548, 8.969, 6.051], [0.393, 4.509, 6.788], [10.212, 8.977, 12.159], [6.854, 7.806, 7.525], [10.115, 5.268, 9.151], [3.925, 1.13, 9.539], [4.434, 8.23, 12.101], [9.142, 8.653, 8.622], [6.147, 5.694, 6.252], [2.276, 0.732, 5.822], [8.913, 0.657, 7.589], [1.456, 4.467, 10.979], [10.33, 0.14, 5.444], [0.904, 0.927, 12.322], [8.212, 4.478, 7.495], [10.201, 10.528, 11.712], [4.796, 1.503, 5.672], [9.361, 3.9, 11.176], [2.027, 4.667, 6.742], [2.913, 6.572, 10.279], [8.737, 0.414, 12.245], [5.171, 2.126, 9.883], [0.05, 9.358, 9.042], [5.404, 3.72, 9.695], [3.431, 10.63, 12.495], [6.066, 10.335, 12.126], [1.88, 7.787, 12.403], [6.69, 4.342, 6.952], [7.545, 0.778, 5.328], [4.416, 7.71, 6.057], [2.776, 3.269, 6.332], [7.325, 0.629, 11.5], [5.593, 3.934, 8.095], [2.401, 5.958, 5.774], [9.656, 5.201, 7.604], [9.346, 6.672, 6.993], [7.224, 2.242, 11.669], [8.824, 0.057, 6.056], [2.907, 5.158, 11.082], [0.574, 7.815, 11.484], [0.866, 8.27, 9.941], [1.202, 10.078, 6.149], [2.55, 5.073, 8.23], [4.798, 6.534, 8.374], [10.297, 6.397, 11.504], [4.121, 4.339, 10.446], [6.364, 1.635, 6.085], [6.746, 4.349, 10.378], [6.475, 1.238, 7.667], [7.95, 3.297, 10.687], [3.366, 1.736, 6.439], [7.773, 1.135, 8.651], [0.888, 9.844, 7.74], [3.325, 7.364, 12.935], [8.456, 7.984, 7.317], [6.737, 3.186, 5.84], [3.278, 5.665, 12.615], [7.417, 0.195, 9.921], [1.851, 8.677, 5.556], [4.751, 9.45, 17.843], [4.665, 3.23, 21.438], [1.33, 2.807, 16.202], [1.266, 4.196, 17.682], [1.175, 9.488, 17.676], [2.914, 2.081, 21.862], [7.553, 8.922, 15.514], [1.233, 10.837, 16.193], [2.912, 11.147, 20.334], [6.417, 11.145, 20.332], [5.605, 4.632, 13.557], [4.664, 4.482, 19.856], [3.529, 4.852, 15.818], [6.416, 9.773, 21.802], [9.915, 9.772, 21.814], [8.175, 9.734, 19.851], [3.444, 7.463, 14.497], [2.912, 7.334, 21.863], [6.482, 8.395, 17.928], [4.664, 1.758, 20.047], [9.912, 5.892, 20.338], [8.164, 7.01, 20.043], [6.415, 2.08, 21.861], [6.386, 10.945, 18.185], [8.111, 9.691, 17.648], [4.664, 8.48, 21.434], [2.887, 6.835, 16.301], [1.156, 9.734, 19.851], [8.167, 4.484, 19.854], [10.001, 10.89, 18.158], [3.068, 8.428, 17.676], [6.321, 3.248, 17.421], [1.163, 1.761, 20.045], [2.911, 5.893, 20.341], [4.663, 7.007, 20.048], [4.622, 4.634, 17.576], [9.86, 3.11, 17.805], [6.416, 4.522, 21.809], [7.031, 2.44, 14.641], [8.166, 1.761, 20.042], [1.183, 8.07, 16.202], [9.809, 5.655, 18.148], [1.163, 4.483, 19.858], [2.91, 9.773, 21.802], [6.414, 7.332, 21.861], [8.166, 3.228, 21.436], [6.414, 5.894, 20.338], [8.149, 4.386, 17.776], [4.665, 9.732, 19.851], [6.519, 5.614, 18.293], [2.829, 5.649, 18.202], [10.12, 1.652, 16.407], [8.188, 11.328, 16.412], [2.888, 10.882, 18.232], [3.139, 3.129, 17.89], [8.166, 8.48, 21.434], [1.1, 5.571, 16.225], [9.91, 4.52, 21.812], [2.942, 1.584, 16.592], [6.239, 1.574, 16.305], [1.161, 8.481, 21.435], [4.448, 2.527, 15.528], [9.911, 7.328, 21.863], [9.914, 11.142, 20.336], [9.914, 2.077, 21.863], [1.162, 7.009, 20.047], [3.987, 3.915, 14.107], [9.304, 7.307, 14.671], [8.14, 4.384, 13.445], [10.114, 6.88, 16.464], [2.914, 4.523, 21.814], [1.163, 3.227, 21.44], [8.285, 3.318, 14.519], [6.937, 6.885, 13.98], [9.742, 8.454, 17.704], [4.651, 10.7, 16.288], [7.818, 7.501, 15.044], [7.735, 6.652, 16.401], [4.906, 6.602, 16.838], [6.902, 5.353, 13.582], [8.409, 4.156, 15.829], [9.538, 2.443, 14.518], [6.357, 6.919, 17.343]]}, "run_times": ["melt and quench of 2 cells with the learned potential PET-MAD, 64 runs (155 atoms): 3,953 to 5,178 s each on 4 vCPUs (AMD EPYC).", "r²SCAN relaxation, 128 runs (155 atoms): 99 to 904 s each on 16 vCPUs (AMD EPYC, Intel Xeon).", "HSE06 single point, 3 runs (155 atoms): 358 to 512 s each on 16 vCPUs (AMD EPYC)."]}